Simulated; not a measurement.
{"pair": "H–Pd", "atomic_numbers": [1, 46], "series": ["Short-range repulsion between H and another atom", "Short-range repulsion between Pd and another atom"], "about": "The energy of two neutral atoms as they're pushed together, over that of the separate atoms in the same method. It sets how an ion scatters and slows in plasma etching, sputtering and implantation. Each value is that of the lowest electronic state found with the nuclei at rest. A real collision can be too fast to stay in that state, and can eject electrons, and in a solid the neighbours change the last few eV.", "method": "All-electron calculations in PySCF, spin-unrestricted, with scalar relativity (spin-free X2C), Gaussian nuclei, density fitting and no spin–orbit coupling. The basis is Dyall's uncontracted all-electron triple-zeta one, to which we added even-tempered diffuse functions, and d and f functions in its gaps. It has no counterpoise correction. Of the functionals, r²SCAN is the main one, and only ωB97M-V has a term for dispersion.", "search": "At each distance r²SCAN searched the spins and the numbers of filled σ, π, δ and φ orbitals, in the like double-zeta basis, with real orbitals and the symmetry C2v. It moved one electron at a time, tried the neighbouring distances' configurations and orbitals, and tried opposite spins on the two atoms. The other methods ranked up to twelve of its configurations within 2 eV of its lowest, in that basis. Its own lowest few and each of theirs were then run in the triple-zeta basis, where each method gives its lowest. They all start from r²SCAN's orbitals, so they can miss a state that it puts higher or lacks, as where Hartree–Fock would part the two spins further, or slide into another of the same symmetry. No solution's stability was tested, so one may be a saddle point, and too high. For each free atom, up to eight within 2 eV were run in every method. A d-block atom was also run from every high-spin filling of its s and d orbitals, and of their hybrids. Under about 100 eV, Hartree–Fock then made a like search of its own for the pair, and gives the lower of its two results. MP2 and CCSD(T) weren't run on that search's states.", "correlated_methods": "CCSD(T) is unrestricted MP2 in the triple-zeta basis, plus the difference between CCSD(T) and MP2 in the double-zeta one, without its highest empty orbitals. For the pair it's the lowest over the configurations that are lowest in r²SCAN, ωB97M-V or MP2. A run with an amplitude over 0.6 has broken down, and isn't counted, for the pair or for an atom. CCSD(T) also needs the same Hartree–Fock determinant in both bases. So under 100 eV it isn't given where a jump in the difference between their MP2 correlation energies suggests otherwise, as at about 0.2% of points. MP2 and CCSD(T) correlate the outer 29 of the 47 electrons, and are given only at distances where a gap still lies between those and the rest. In MP2 tests of four heavy pairs that freeze shallow shells, that raised the repulsion by up to 4% at 20 to 110 eV, and by up to 16% at a few eV.", "formulas": "ZBL, Kr–C and Molière aren't calculations of this pair. They're the general screened Coulomb formulas that simulators of sputtering and implantation use, with the last two on Firsov's screening length, as in SDTrimSP's manual (Mutzke et al., report IPP 2019-02).", "numerical_checks": "A sample of 89 pairs was searched again, about twice as widely. Atoms with open d shells are the hardest to search, and there is one such atom in 39 of those pairs, and two in 14. Of the sample's 1845 distances, the second search was over 0.05 eV lower at 5 (at worst by 0.08 eV, for Mg–La at 2.2 Å, or 4% of its energy of 2.11 eV), and the first at 4 (at worst by 0.12 eV, for Br–Zr at 2 Å, or 7.1% of its energy of -1.67 eV). At 24 test geometries of 12 pairs, a much finer grid, exact integrals on the same density, and dropping fewer nearly dependent functions each moved r²SCAN's repulsion by at most 0.004 eV, and at most 0.7%.", "lab_check": "This sort of pair hasn't been checked against measurements, which we have only for pairs of noble gases. Pairs of noble gases missed our check against 26 curves of 14 pairs, which were fitted to the scattering of fast beams between 1954 and 1974, and mostly come from one review (Leonas, Sov. Phys. Usp. 15, 266 (1973)). At the middles of those curves, from 0.4 to 78 eV, r²SCAN's closest approach is off by a mean 5.4% (the mark was 5%, the signed mean is +3.7% and the worst 13%), CCSD(T)'s by 5.4% and the ZBL formula's by 9.7%. In its changes between pairs, of a mean 0.61 Å, r²SCAN is off by 21% (the mark was a third), with the right sign in 219 of the 222 over 0.1 Å.", "free_atoms_in_r²SCAN": {"H": {"spin": 1, "highest_filled_level_eV": -8.03}, "Pd": {"spin": 0, "highest_filled_level_eV": -4.03, "spin_in_other_methods": {"Hartree–Fock": 2}}}, "energies_eV": [{"distance_Å": 0.05, "r²SCAN": 8670.7, "LDA": 8671.0, "PBE0": 8670.7, "ωB97M-V": 8671.2, "Hartree–Fock": 8671.5, "MP2": 8671.2, "CCSD(T)": 8671.0, "ZBL": 9095.7, "Kr–C": 9045.7, "Molière": 8602.4}, {"distance_Å": 0.07, "r²SCAN": 5417.5, "LDA": 5417.4, "PBE0": 5417.5, "ωB97M-V": 5417.9, "Hartree–Fock": 5418.2, "MP2": 5418.0, "CCSD(T)": 5417.8, "ZBL": 5720.4, "Kr–C": 5650.0, "Molière": 5379.2}, {"distance_Å": 0.1, "r²SCAN": 3155.7, "LDA": 3155.5, "PBE0": 3155.7, "ωB97M-V": 3156.1, "Hartree–Fock": 3156.4, "MP2": 3156.2, "CCSD(T)": 3156.0, "ZBL": 3362.5, "Kr–C": 3287.1, "Molière": 3139.6}, {"distance_Å": 0.125, "r²SCAN": 2180.4, "LDA": 2180.3, "PBE0": 2180.4, "ωB97M-V": 2180.8, "Hartree–Fock": 2181.1, "MP2": 2180.8, "CCSD(T)": 2180.6, "ZBL": 2351.2, "Kr–C": 2282.6, "Molière": 2184.3}, {"distance_Å": 0.15, "r²SCAN": 1581.0, "LDA": 1581.0, "PBE0": 1581.1, "ωB97M-V": 1581.4, "Hartree–Fock": 1581.6, "MP2": 1581.3, "CCSD(T)": 1581.1, "ZBL": 1725.2, "Kr–C": 1666.8, "Molière": 1597.3}, {"distance_Å": 0.2, "r²SCAN": 927.8, "LDA": 927.6, "PBE0": 927.9, "ωB97M-V": 928.2, "Hartree–Fock": 928.6, "MP2": 928.1, "CCSD(T)": 927.9, "ZBL": 1019.3, "Kr–C": 981.0, "Molière": 944.7}, {"distance_Å": 0.25, "r²SCAN": 602.7, "LDA": 602.3, "PBE0": 602.8, "ωB97M-V": 603.2, "Hartree–Fock": 603.8, "MP2": 603.0, "CCSD(T)": 602.9, "ZBL": 652.5, "Kr–C": 629.1, "Molière": 612.4}, {"distance_Å": 0.3, "r²SCAN": 412.7, "LDA": 412.1, "PBE0": 412.8, "ωB97M-V": 413.2, "Hartree–Fock": 413.8, "MP2": 413.0, "CCSD(T)": 412.9, "ZBL": 440.6, "Kr–C": 426.5, "Molière": 422.8}, {"distance_Å": 0.35, "r²SCAN": 288.8, "LDA": 288.4, "PBE0": 288.9, "ωB97M-V": 289.3, "Hartree–Fock": 289.9, "MP2": 289.2, "CCSD(T)": 289.0, "ZBL": 309.2, "Kr–C": 300.6, "Molière": 305.5}, {"distance_Å": 0.4, "r²SCAN": 204.2, "LDA": 204.0, "PBE0": 204.4, "ωB97M-V": 204.7, "Hartree–Fock": 205.2, "MP2": 204.7, "CCSD(T)": 204.4, "ZBL": 223.7, "Kr–C": 218.2, "Molière": 228.3}, {"distance_Å": 0.45, "r²SCAN": 145.7, "LDA": 145.5, "PBE0": 145.9, "ωB97M-V": 146.2, "Hartree–Fock": 146.5, "MP2": 146.1, "CCSD(T)": 145.8, "ZBL": 165.8, "Kr–C": 162.0, "Molière": 174.9}, {"distance_Å": 0.5, "r²SCAN": 104.8, "LDA": 104.7, "PBE0": 105.0, "ωB97M-V": 105.3, "Hartree–Fock": 105.6, "MP2": 105.2, "CCSD(T)": 105.0, "ZBL": 125.3, "Kr–C": 122.6, "Molière": 136.6}, {"distance_Å": 0.6, "r²SCAN": 55.52, "LDA": 55.43, "PBE0": 55.73, "ωB97M-V": 56.03, "Hartree–Fock": 56.26, "MP2": 55.93, "CCSD(T)": 55.67, "ZBL": 75.23, "Kr–C": 73.37, "Molière": 86.91}, {"distance_Å": 0.7, "r²SCAN": 29.9, "LDA": 29.75, "PBE0": 30.13, "ωB97M-V": 30.45, "Hartree–Fock": 30.77, "MP2": 30.28, "CCSD(T)": 30.05, "ZBL": 47.48, "Kr–C": 46.05, "Molière": 57.42}, {"distance_Å": 0.8, "r²SCAN": 15.9, "LDA": 15.65, "PBE0": 16.15, "ωB97M-V": 16.45, "Hartree–Fock": 16.94, "MP2": 16.23, "CCSD(T)": 16.05, "ZBL": 31.13, "Kr–C": 29.99, "Molière": 38.91}, {"distance_Å": 0.9, "r²SCAN": 7.882, "LDA": 7.573, "PBE0": 8.158, "ωB97M-V": 8.449, "Hartree–Fock": 9.097, "MP2": 8.186, "CCSD(T)": 8.042, "ZBL": 21.01, "Kr–C": 20.12, "Molière": 26.84}, {"distance_Å": 1.0, "r²SCAN": 3.157, "LDA": 2.816, "PBE0": 3.47, "ωB97M-V": 3.738, "Hartree–Fock": 4.519, "MP2": 3.457, "CCSD(T)": 3.339, "ZBL": 14.52, "Kr–C": 13.81, "Molière": 18.77}, {"distance_Å": 1.1, "r²SCAN": 0.361, "LDA": 0.004, "PBE0": 0.698, "ωB97M-V": 0.943, "Hartree–Fock": 1.807, "MP2": 0.685, "CCSD(T)": 0.563, "ZBL": 10.22, "Kr–C": 9.665, "Molière": 13.26}, {"distance_Å": 1.2, "r²SCAN": -1.267, "LDA": -1.625, "PBE0": -0.915, "ωB97M-V": -0.692, "Hartree–Fock": 0.2, "MP2": -0.871, "CCSD(T)": -1.044, "ZBL": 7.316, "Kr–C": 6.866, "Molière": 9.452}, {"distance_Å": 1.3, "r²SCAN": -2.166, "LDA": -2.517, "PBE0": -1.809, "ωB97M-V": -1.608, "Hartree–Fock": -0.742, "MP2": -1.641, "CCSD(T)": -1.921, "ZBL": 5.309, "Kr–C": 4.939, "Molière": 6.785}], "closest_approach": {"about": "The turning point of a head-on collision with that energy in the centre-of-mass frame, by interpolating each method's energies.", "values": [{"energy_eV": 1, "distance_Å": {"r²SCAN": 1.072, "LDA": 1.058, "PBE0": 1.086, "ωB97M-V": 1.097, "Hartree–Fock": 1.144, "MP2": 1.085, "CCSD(T)": 1.08, "ZBL": 1.89, "Kr–C": 1.824, "Molière": 1.909}, "formulas'_errors_in_%_of_r²SCAN's_distance": {"ZBL": 76.3, "Kr–C": 70.1, "Molière": 78.1}, "of_the_methods_but_Hartree–Fock": {"spread_in_%_of_r²SCAN's_distance": 3.7, "against_ZBL": "all stop the atoms closer together"}}, {"energy_eV": 3, "distance_Å": {"r²SCAN": 1.004, "LDA": 0.995, "PBE0": 1.014, "ωB97M-V": 1.022, "Hartree–Fock": 1.05, "MP2": 1.013, "CCSD(T)": 1.01, "ZBL": 1.488, "Kr–C": 1.457, "Molière": 1.554}, "formulas'_errors_in_%_of_r²SCAN's_distance": {"ZBL": 48.2, "Kr–C": 45.1, "Molière": 54.7}, "of_the_methods_but_Hartree–Fock": {"spread_in_%_of_r²SCAN's_distance": 2.7, "against_ZBL": "all stop the atoms closer together"}}, {"energy_eV": 10, "distance_Å": {"r²SCAN": 0.868, "LDA": 0.864, "PBE0": 0.872, "ωB97M-V": 0.876, "Hartree–Fock": 0.885, "MP2": 0.872, "CCSD(T)": 0.87, "ZBL": 1.106, "Kr–C": 1.09, "Molière": 1.183}, "formulas'_errors_in_%_of_r²SCAN's_distance": {"ZBL": 27.5, "Kr–C": 25.6, "Molière": 36.3}, "of_the_methods_but_Hartree–Fock": {"spread_in_%_of_r²SCAN's_distance": 1.4, "against_ZBL": "all stop the atoms closer together"}}, {"energy_eV": 30, "distance_Å": {"r²SCAN": 0.699, "LDA": 0.699, "PBE0": 0.701, "ωB97M-V": 0.702, "Hartree–Fock": 0.704, "MP2": 0.702, "CCSD(T)": 0.7, "ZBL": 0.809, "Kr–C": 0.8, "Molière": 0.87}, "formulas'_errors_in_%_of_r²SCAN's_distance": {"ZBL": 15.7, "Kr–C": 14.4, "Molière": 24.3}, "of_the_methods_but_Hartree–Fock": {"spread_in_%_of_r²SCAN's_distance": 0.5, "against_ZBL": "all stop the atoms closer together"}}, {"energy_eV": 100, "distance_Å": {"r²SCAN": 0.507, "LDA": 0.507, "PBE0": 0.508, "ωB97M-V": 0.508, "Hartree–Fock": 0.508, "MP2": 0.508, "CCSD(T)": 0.507, "ZBL": 0.543, "Kr–C": 0.538, "Molière": 0.568}, "formulas'_errors_in_%_of_r²SCAN's_distance": {"ZBL": 7.0, "Kr–C": 6.2, "Molière": 12.0}, "of_the_methods_but_Hartree–Fock": {"spread_in_%_of_r²SCAN's_distance": 0.2, "against_ZBL": "all stop the atoms closer together"}}, {"energy_eV": 300, "distance_Å": {"r²SCAN": 0.3446, "LDA": 0.3444, "PBE0": 0.3446, "ωB97M-V": 0.3448, "Hartree–Fock": 0.3451, "MP2": 0.3448, "CCSD(T)": 0.3447, "ZBL": 0.3545, "Kr–C": 0.3503, "Molière": 0.353}, "formulas'_errors_in_%_of_r²SCAN's_distance": {"ZBL": 2.9, "Kr–C": 1.7, "Molière": 2.4}, "of_the_methods_but_Hartree–Fock": {"spread_in_%_of_r²SCAN's_distance": 0.1, "against_ZBL": "all stop the atoms closer together"}}, {"energy_eV": 1000, "distance_Å": {"r²SCAN": 0.1922, "LDA": 0.1922, "PBE0": 0.1922, "ωB97M-V": 0.1923, "Hartree–Fock": 0.1923, "MP2": 0.1922, "CCSD(T)": 0.1922, "ZBL": 0.202, "Kr–C": 0.198, "Molière": 0.1941}, "formulas'_errors_in_%_of_r²SCAN's_distance": {"ZBL": 5.1, "Kr–C": 3.0, "Molière": 1.0}, "of_the_methods_but_Hartree–Fock": {"spread_in_%_of_r²SCAN's_distance": 0.0, "against_ZBL": "all stop the atoms closer together"}}, {"energy_eV": 3000, "distance_Å": {"r²SCAN": 0.1032, "LDA": 0.1032, "PBE0": 0.1032, "ωB97M-V": 0.1032, "Hartree–Fock": 0.1032, "MP2": 0.1032, "CCSD(T)": 0.1032, "ZBL": 0.1075, "Kr–C": 0.1059, "Molière": 0.1029}, "formulas'_errors_in_%_of_r²SCAN's_distance": {"ZBL": 4.2, "Kr–C": 2.6, "Molière": -0.3}, "of_the_methods_but_Hartree–Fock": {"spread_in_%_of_r²SCAN's_distance": 0.0, "against_ZBL": "all stop the atoms closer together"}}]}, "momentum_transfer_cross_section": {"about": "The classical scattering integral of 1 − cos θ over the impact area, at that energy in the centre-of-mass frame, by our own quadrature. A calculated curve counts only where it's positive, so the pair's attraction is left out. The nuclear stopping is the energy that the moving atom loses to one at rest, integrated over the impact area, and so is that area times half its loss in a head-on collision. It's for the elements' mean masses, and leaves out electronic stopping.", "values": [{"energy_eV": 100, "area_Å²": {"r²SCAN": 1.02, "LDA": 1.02, "PBE0": 1.02, "ωB97M-V": 1.02, "Hartree–Fock": 1.02, "MP2": 1.02, "CCSD(T)": 1.02, "ZBL": 1.22, "Kr–C": 1.2, "Molière": 1.38}, "formulas'_errors_in_%_of_r²SCAN's_area": {"ZBL": 19.7, "Kr–C": 17.5, "Molière": 35.4}, "nuclear_stopping": {"H on Pd": {"energy_in_the_laboratory_eV": 101, "eV_Å²": {"r²SCAN": 1.91, "ZBL": 2.28}}, "Pd on H": {"energy_in_the_laboratory_eV": 10658, "eV_Å²": {"r²SCAN": 201.0, "ZBL": 241.0}}}}, {"energy_eV": 300, "area_Å²": {"r²SCAN": 0.509, "LDA": 0.509, "PBE0": 0.51, "ωB97M-V": 0.51, "Hartree–Fock": 0.51, "MP2": 0.51, "CCSD(T)": 0.51, "ZBL": 0.551, "Kr–C": 0.541, "Molière": 0.576}, "formulas'_errors_in_%_of_r²SCAN's_area": {"ZBL": 8.1, "Kr–C": 6.1, "Molière": 13.1}, "nuclear_stopping": {"H on Pd": {"energy_in_the_laboratory_eV": 303, "eV_Å²": {"r²SCAN": 2.87, "ZBL": 3.1}}, "Pd on H": {"energy_in_the_laboratory_eV": 31973, "eV_Å²": {"r²SCAN": 303.0, "ZBL": 327.0}}}}, {"energy_eV": 1000, "area_Å²": {"r²SCAN": 0.184, "LDA": 0.184, "PBE0": 0.184, "ωB97M-V": 0.185, "Hartree–Fock": 0.185, "MP2": 0.185, "CCSD(T)": 0.184, "ZBL": 0.198, "Kr–C": 0.191, "Molière": 0.189}, "formulas'_errors_in_%_of_r²SCAN's_area": {"ZBL": 7.2, "Kr–C": 3.8, "Molière": 2.3}, "nuclear_stopping": {"H on Pd": {"energy_in_the_laboratory_eV": 1009, "eV_Å²": {"r²SCAN": 3.46, "ZBL": 3.71}}, "Pd on H": {"energy_in_the_laboratory_eV": 106575, "eV_Å²": {"r²SCAN": 365.0, "ZBL": 392.0}}}}, {"energy_eV": 3000, "area_Å²": {"r²SCAN": 0.0588, "LDA": 0.0588, "PBE0": 0.0588, "ωB97M-V": 0.0588, "Hartree–Fock": 0.0588, "MP2": 0.0588, "CCSD(T)": 0.0588, "ZBL": 0.0641, "Kr–C": 0.0618, "Molière": 0.0592}, "formulas'_errors_in_%_of_r²SCAN's_area": {"ZBL": 9.0, "Kr–C": 5.1, "Molière": 0.6}, "nuclear_stopping": {"H on Pd": {"energy_in_the_laboratory_eV": 3028, "eV_Å²": {"r²SCAN": 3.31, "ZBL": 3.61}}, "Pd on H": {"energy_in_the_laboratory_eV": 319726, "eV_Å²": {"r²SCAN": 350.0, "ZBL": 381.0}}}}]}, "electronic_states": {"about": "In r²SCAN. The screening is the energy as a share of the bare nuclei's repulsion. The spin is the excess of electrons with one spin over those with the other, or 2S. Where S² is well over S(S + 1), the determinant mixes several spin states, and its spin needn't be the true ground state's. Other methods' spins are given where their lowest configuration's differs. A dipole is positive if the second atom's end is. The next configuration's energy is over the lowest's, and is given only where one that was run lies within 1 eV. It has to differ in its numbers of σ, π, δ or φ electrons, or of doubly filled orbitals.", "values": [{"distance_Å": 0.05, "screening": 0.655, "electrons": "19 σ, 20 π, 8 δ", "spin": 1, "S²": 0.75, "highest_filled_level_eV": -4.78, "dipole_D": 0.31, "starts_tried": 4}, {"distance_Å": 0.07, "screening": 0.573, "electrons": "19 σ, 20 π, 8 δ", "spin": 1, "S²": 0.75, "highest_filled_level_eV": -4.76, "dipole_D": 0.31, "starts_tried": 7}, {"distance_Å": 0.1, "screening": 0.476, "electrons": "19 σ, 20 π, 8 δ", "spin": 1, "S²": 0.75, "highest_filled_level_eV": -4.76, "dipole_D": 0.36, "starts_tried": 7}, {"distance_Å": 0.125, "screening": 0.411, "electrons": "19 σ, 20 π, 8 δ", "spin": 1, "S²": 0.75, "highest_filled_level_eV": -4.79, "dipole_D": 0.4, "starts_tried": 7}, {"distance_Å": 0.15, "screening": 0.358, "electrons": "19 σ, 20 π, 8 δ", "spin": 1, "S²": 0.75, "highest_filled_level_eV": -4.82, "dipole_D": 0.42, "starts_tried": 7}, {"distance_Å": 0.2, "screening": 0.28, "electrons": "19 σ, 20 π, 8 δ", "spin": 1, "S²": 0.75, "highest_filled_level_eV": -4.84, "dipole_D": 0.43, "starts_tried": 7}, {"distance_Å": 0.25, "screening": 0.227, "electrons": "19 σ, 20 π, 8 δ", "spin": 1, "S²": 0.75, "highest_filled_level_eV": -4.86, "dipole_D": 0.47, "starts_tried": 7}, {"distance_Å": 0.3, "screening": 0.187, "electrons": "19 σ, 20 π, 8 δ", "spin": 1, "S²": 0.75, "highest_filled_level_eV": -4.88, "dipole_D": 0.56, "starts_tried": 7}, {"distance_Å": 0.35, "screening": 0.153, "electrons": "19 σ, 20 π, 8 δ", "spin": 1, "S²": 0.75, "highest_filled_level_eV": -4.91, "dipole_D": 0.63, "starts_tried": 7}, {"distance_Å": 0.4, "screening": 0.123, "electrons": "19 σ, 20 π, 8 δ", "spin": 1, "S²": 0.75, "highest_filled_level_eV": -4.93, "dipole_D": 0.68, "starts_tried": 7}, {"distance_Å": 0.45, "screening": 0.099, "electrons": "19 σ, 20 π, 8 δ", "spin": 1, "S²": 0.75, "highest_filled_level_eV": -4.95, "dipole_D": 0.72, "starts_tried": 7}, {"distance_Å": 0.5, "screening": 0.0791, "electrons": "19 σ, 20 π, 8 δ", "spin": 1, "S²": 0.75, "highest_filled_level_eV": -4.96, "dipole_D": 0.74, "starts_tried": 7}, {"distance_Å": 0.6, "screening": 0.0503, "electrons": "19 σ, 20 π, 8 δ", "spin": 1, "S²": 0.75, "highest_filled_level_eV": -5.0, "dipole_D": 0.79, "starts_tried": 7}, {"distance_Å": 0.7, "screening": 0.0316, "electrons": "19 σ, 20 π, 8 δ", "spin": 1, "S²": 0.75, "highest_filled_level_eV": -5.04, "dipole_D": 0.86, "starts_tried": 8}, {"distance_Å": 0.8, "screening": 0.0192, "electrons": "19 σ, 20 π, 8 δ", "spin": 1, "S²": 0.75, "highest_filled_level_eV": -5.07, "dipole_D": 0.93, "starts_tried": 8}, {"distance_Å": 0.9, "screening": 0.0107, "electrons": "19 σ, 20 π, 8 δ", "spin": 1, "S²": 0.75, "highest_filled_level_eV": -5.1, "dipole_D": 1.03, "starts_tried": 8}, {"distance_Å": 1.0, "screening": 0.00477, "electrons": "19 σ, 20 π, 8 δ", "spin": 1, "S²": 0.75, "highest_filled_level_eV": -5.13, "dipole_D": 1.16, "starts_tried": 8}, {"distance_Å": 1.1, "screening": 0.0006, "electrons": "19 σ, 20 π, 8 δ", "spin": 1, "S²": 0.75, "highest_filled_level_eV": -5.17, "dipole_D": 1.3, "starts_tried": 8}, {"distance_Å": 1.2, "screening": -0.0023, "electrons": "19 σ, 20 π, 8 δ", "spin": 1, "S²": 0.75, "highest_filled_level_eV": -5.21, "dipole_D": 1.45, "starts_tried": 9}, {"distance_Å": 1.3, "screening": -0.00425, "electrons": "19 σ, 20 π, 8 δ", "spin": 1, "S²": 0.75, "highest_filled_level_eV": -5.27, "dipole_D": 1.6, "starts_tried": 9}]}, "convergence_with_the_basis": [{"distance_Å": 0.1, "r²SCAN_eV": {"double_zeta": 3157.1, "triple_zeta": 3155.7, "quadruple_zeta": 3155.5}, "triple_over_quadruple_in_%": 0.0}, {"distance_Å": 0.35, "r²SCAN_eV": {"double_zeta": 289.0, "triple_zeta": 288.8, "quadruple_zeta": 288.6}, "triple_over_quadruple_in_%": 0.1}, {"distance_Å": 0.7, "r²SCAN_eV": {"double_zeta": 30.25, "triple_zeta": 29.9, "quadruple_zeta": 29.76}, "triple_over_quadruple_in_%": 0.5}, {"distance_Å": 1.0, "r²SCAN_eV": {"double_zeta": 3.305, "triple_zeta": 3.157, "quadruple_zeta": 3.127}, "triple_over_quadruple_in_%": 1.0}], "against_VASP": {"about": "How close VASP's PAW files can come. These are other runs than those above: r²SCAN without spin and with Fermi smearing of 0.3 eV, for the pair and its atoms, so that both codes treat spin and occupations alike. The values are free energies. VASP had its PBE-made files, a cubic box of 11 Å and the stated cutoff. Its error is against PySCF with all electrons, and includes those of its frozen cores, its overlapping spheres, its cutoff and its box, and that of PySCF's basis. The box's reached 3.5% in tests with Cs, at 3 eV. VASP's error is given as a percentage only where the all-electron repulsion is over 3 eV. A null is a run that didn't converge or finish, as VASP's may not where its spheres overlap far.", "values": [{"distance_Å": 0.4, "all_electrons_eV": 203.6, "VASP_eV": {"H and Pd at 400 eV": 146.3, "H and Pd_pv at 400 eV": 209.9, "H_h_GW and Pd_sv_GW at 900 eV": 215.8}, "error_in_%": {"H and Pd at 400 eV": -28.2, "H and Pd_pv at 400 eV": 3.1, "H_h_GW and Pd_sv_GW at 900 eV": 6.0}}, {"distance_Å": 0.45, "all_electrons_eV": 145.0, "VASP_eV": {"H and Pd at 400 eV": 111.6, "H and Pd_pv at 400 eV": 157.3, "H_h_GW and Pd_sv_GW at 900 eV": 158.1}, "error_in_%": {"H and Pd at 400 eV": -23.1, "H and Pd_pv at 400 eV": 8.5, "H_h_GW and Pd_sv_GW at 900 eV": 9.0}}, {"distance_Å": 0.5, "all_electrons_eV": 104.2, "VASP_eV": {"H and Pd at 400 eV": 85.38, "H and Pd_pv at 400 eV": 118.1, "H_h_GW and Pd_sv_GW at 900 eV": 115.6}, "error_in_%": {"H and Pd at 400 eV": -18.0, "H and Pd_pv at 400 eV": 13.3, "H_h_GW and Pd_sv_GW at 900 eV": 11.0}}, {"distance_Å": 0.6, "all_electrons_eV": 54.87, "VASP_eV": {"H and Pd at 400 eV": 49.81, "H and Pd_pv at 400 eV": 66.08, "H_h_GW and Pd_sv_GW at 900 eV": 61.18}, "error_in_%": {"H and Pd at 400 eV": -9.2, "H and Pd_pv at 400 eV": 20.4, "H_h_GW and Pd_sv_GW at 900 eV": 11.5}}, {"distance_Å": 0.7, "all_electrons_eV": 29.25, "VASP_eV": {"H and Pd at 400 eV": 28.41, "H and Pd_pv at 400 eV": 36.04, "H_h_GW and Pd_sv_GW at 900 eV": 31.8}, "error_in_%": {"H and Pd at 400 eV": -2.8, "H and Pd_pv at 400 eV": 23.2, "H_h_GW and Pd_sv_GW at 900 eV": 8.7}}, {"distance_Å": 0.8, "all_electrons_eV": 15.24, "VASP_eV": {"H and Pd at 400 eV": 15.37, "H and Pd_pv at 400 eV": 18.66, "H_h_GW and Pd_sv_GW at 900 eV": 16.04}, "error_in_%": {"H and Pd at 400 eV": 0.9, "H and Pd_pv at 400 eV": 22.5, "H_h_GW and Pd_sv_GW at 900 eV": 5.3}}, {"distance_Å": 0.9, "all_electrons_eV": 7.205, "VASP_eV": {"H and Pd at 400 eV": 7.403, "H and Pd_pv at 400 eV": 8.711, "H_h_GW and Pd_sv_GW at 900 eV": 7.405}, "error_in_%": {"H and Pd at 400 eV": 2.8, "H and Pd_pv at 400 eV": 20.9, "H_h_GW and Pd_sv_GW at 900 eV": 2.8}}, {"distance_Å": 1.0, "all_electrons_eV": 2.471, "VASP_eV": {"H and Pd at 400 eV": 2.582, "H and Pd_pv at 400 eV": 3.071, "H_h_GW and Pd_sv_GW at 900 eV": 2.509}}, {"distance_Å": 1.1, "all_electrons_eV": -0.334, "VASP_eV": {"H and Pd at 400 eV": -0.285, "H and Pd_pv at 400 eV": -0.106, "H_h_GW and Pd_sv_GW at 900 eV": -0.328}}, {"distance_Å": 1.2, "all_electrons_eV": -1.97, "VASP_eV": {"H and Pd at 400 eV": -1.948, "H and Pd_pv at 400 eV": -1.881, "H_h_GW and Pd_sv_GW at 900 eV": -1.968}}, {"distance_Å": 1.3, "all_electrons_eV": -2.876, "VASP_eV": {"H and Pd at 400 eV": -2.871, "H and Pd_pv at 400 eV": -2.841, "H_h_GW and Pd_sv_GW at 900 eV": -2.876}}, {"distance_Å": 1.4, "all_electrons_eV": -3.323, "VASP_eV": {"H and Pd at 400 eV": -3.333, "H and Pd_pv at 400 eV": -3.312, "H_h_GW and Pd_sv_GW at 900 eV": -3.323}}, {"distance_Å": 1.5, "all_electrons_eV": -3.48, "VASP_eV": {"H and Pd at 400 eV": -3.504, "H and Pd_pv at 400 eV": -3.481, "H_h_GW and Pd_sv_GW at 900 eV": -3.48}}]}, "run_times": ["a free atom's levels in PySCF, in r²SCAN and then Hartree–Fock, to choose its frozen core, 2 runs (1 atoms): 2 to 4 s each on 16 vCPUs (AMD EPYC).", "all-electron runs of a free atom in PySCF: a search of its configurations in r²SCAN, and then LDA, PBE0, ωB97M-V, Hartree–Fock, MP2 and CCSD(T), 2 runs (1 atoms): 9 to 82 s each on 16 vCPUs (AMD EPYC).", "all-electron runs of the pair at each distance in PySCF: a search of its configurations in r²SCAN, and then LDA, PBE0, ωB97M-V, Hartree–Fock, MP2 and CCSD(T) (2 atoms): 862 s on 32 vCPUs (AMD EPYC).", "a search of the pair's configurations, in all-electron Hartree–Fock in PySCF (2 atoms): 92 s on 16 vCPUs (AMD EPYC).", "all-electron runs of a free atom in PySCF, from each high-spin filling of its s and d orbitals: r²SCAN, LDA, PBE0, ωB97M-V, Hartree–Fock, MP2 and CCSD(T) (1 atoms): 130 s on 16 vCPUs (AMD EPYC).", "all-electron r²SCAN single points without spin in PySCF, of the pair and its atoms (2 atoms): 33 s on 16 vCPUs (AMD EPYC)."]}